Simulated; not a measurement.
{"series": "The resistance of the Σ5 (210)[001] symmetric tilt boundary in C11b conductors", "what_changes": "the conductor, and with it any crystal structure and the boundary's lowest form, such as which element lies on its plane", "about": "These values are gathered from the members' own records, and the series may have further members that aren't given here. A pair of members is compared in the methods that have both. The methods disagree on it if two put it in opposite orders, each by more than any stated margin, and it's otherwise too close to tell if one is within that margin. Signs are counted likewise. A percentage is null where the mean size is within the margin. Agreement between methods doesn't show that they're right.", "quantities": [{"quantity": "the specific resistance at 300 K, in fΩ m²", "methods_and_checks": [{"for": ["MoSi2 (C11b)"], "about": "Landauer transmission from plane-wave DFT, in r²SCAN, PBEsol and LAK (the meta-GGA of Lebeda, Aschebrock and Kümmel), across one flat, ordered boundary that r²SCAN relaxed from potentials' proposals. The resistance leaves out the perfect crystals' ballistic one. We found no usable measurement of the resistance of a boundary or fault in such a compound. On elemental metals' clean boundaries this method missed its lab check, as in earlier studies, since real polycrystals resisted up to several times as much."}, {"for": ["WSi2 (C11b)"], "about": "Landauer transmission from plane-wave DFT, in r²SCAN, PBEsol, LAK (the meta-GGA of Lebeda, Aschebrock and Kümmel) and PBEsol+SOC (with spin–orbit coupling), across one flat, ordered boundary that r²SCAN relaxed from potentials' proposals. The resistance leaves out the perfect crystals' ballistic one. We found no usable measurement of the resistance of a boundary or fault in such a compound. On elemental metals' clean boundaries this method missed its lab check, as in earlier studies, since real polycrystals resisted up to several times as much."}], "members": [{"member": "MoSi2 (C11b)", "note": "In r²SCAN, PBEsol and LAK: a crystal has few channels. ", "r²SCAN": 7.11, "PBEsol": 6.61, "LAK": 7.88}, {"member": "WSi2 (C11b)", "note": "In r²SCAN, PBEsol, LAK and PBEsol+SOC: a crystal has few channels. ", "r²SCAN": 8.17, "PBEsol": 8.2, "LAK": 8.34, "PBEsol+SOC": 9.16}], "agreement": {"margin": 0.02, "all methods": {"on_each_member's_sign": {"agree": 2, "disagree": 0}, "on_each_pair's_order": {"agree": 1, "disagree": 0}}, "PBEsol against r²SCAN": {"on_each_member's_sign": {"agree": 2, "disagree": 0}, "on_each_pair's_order": {"agree": 1, "disagree": 0}, "mean_difference": -0.235, "mean_absolute_difference_as_percent_of_the_mean_size": 3.5, "mean_absolute_difference_in_changes_between_members_as_percent_of_their_mean_size": 50.0}, "LAK against r²SCAN": {"on_each_member's_sign": {"agree": 2, "disagree": 0}, "on_each_pair's_order": {"agree": 1, "disagree": 0}, "mean_difference": 0.47, "mean_absolute_difference_as_percent_of_the_mean_size": 6.2, "mean_absolute_difference_in_changes_between_members_as_percent_of_their_mean_size": 56.6}}}]}